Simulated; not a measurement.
{"property": "core-level binding energies and their shifts (XPS)", "surface": "bare C54-TiSi₂(001)", "species": "ZrCp(NMe2)3 ((cyclopentadienyl)tris(dimethylamido)zirconium), after a reaction on the surface. It is split into C9H17N2Zr (bonded to the surface's Si and Ti) and C2H6N (bonded to the surface's Ti). Within the adsorbate 1 Zr–N bond opened.", "structure_from": "r²SCAN+rVV10 in our DFT code relaxed it, after a search with a learned potential. That search was for the whole adsorbate and met this product on the way, so other products may lie lower, and the barrier to it wasn't calculated. In that functional it lies at -2.72 eV from the clean slab and the free adsorbate.", "series": ["Core levels of the products of the adsorption of compounds of Zr on bare C54-TiSi₂(001), changing the ligands", "Core levels of the products of the adsorption of the compounds MCp(NMe2)3 on bare C54-TiSi₂(001), changing the central atom M", "Core levels of the products of the adsorption of ZrCp(NMe2)3 on bare silicides and aluminides, changing the compound"], "slab": "The slab was cut from the bulk crystal, with 4 atomic layers. The lowest 2 are held at the bulk's places. Here its cell has 32 Ti, 64 Si, Zr, 11 C, 23 H and 3 N in all, on 1.57 nm², which makes 0.64 of the added species per nm². This four-layer slab takes a slight (2×1) distortion, which is calculated and not a measured one. The clean face is metastable, as a rearranged form of a slab of 96 atoms lies about 1.1 eV lower in r²SCAN+rVV10.", "definition": "A binding energy is the energy that takes one electron out of that atom's core shell, with the other electrons relaxed and the nuclei held, as in the main line of an X-ray photoelectron spectrum (XPS). It counts from the Fermi level. For a shift from a gas, the clean face's work function is added. A shift is this line less the other, so that a positive one is a higher binding energy. Its initial-state part is the change in the depth of the shell's Kohn–Sham level without a hole, and its final-state part is the rest, which is negative where the hole is better screened. Satellites, multiplets and vibrations are left out.", "method": "Plane-wave PAW DFT in VASP 6.6.1, in r²SCAN, RPBE and PBEsol, all on that one structure, with a cutoff of 450 eV, real-space projectors, Gaussian smearing of 0.15 eV, a Γ-centred 3×3 mesh, and the Coulomb kernel cut off across the vacuum. The PAW files are Ti_sv, Si_GW, Zr_sv, C, H and N_GW. Each energy is the difference of two self-consistent total energies, with and without the hole (ΔSCF). The hole is spherical and has no spin, and the rest of the core is frozen. The runs have no spin. The electron goes to the Fermi level. Our own classical correction, for a charge and its mirror image with the calculated dipole, takes out the repulsion of the hole's periodic images. Charges are Bader's, from critic2, and count the hole's own. They're only a rough guide to a shift, since a hole makes its atom's basin swell, and the border between two atoms of one element moves easily. So a species' gain of Bader electrons overstates what the hole draws from the slab, most of all where its atom is bonded to the surface. A bond here is a distance within about 0.4 Å of the sum of two covalent radii.", "scale": "The calculation gives only differences, so each functional is made to match one measured line of each element, which no shift depends on: Zr 3d5/2 at 178.8 eV from the Fermi level in zirconium (as given by the X-Ray Data Booklet); N 1s at 405.52 eV in NH3 gas (as given by Jana and Herbert, 2023); C 1s at 290.84 eV in CH4 gas (as given by Wang and Chong, 2025); Ti 2p3/2 at 453.8 eV from the Fermi level in titanium (as given by the X-Ray Data Booklet); Si 2p3/2 at 107.1 eV in SiH4 gas (our estimate from the 107.3 eV that Ozaki et al., 2016 give for Si 2p, which we take for the doublet's centre).", "known_errors": "Our lab check was on faces of metals, clean and with atoms or small molecules. r²SCAN missed 19 measured shifts of the substrate's own top atoms by 0.07 eV on average, or 20% of their mean size (RPBE by 0.06 eV and PBEsol by 0.06 eV), and by 0.1 at most, and had the right sign in 15 of the 15 of 0.2 eV or more. It missed 34 binding energies by 0.20 eV on average, or 0.05% (RPBE by 0.26 eV and PBEsol by 0.27 eV), and by 0.7 at most. In a change of those from one species or surface to another it missed by 0.29 eV, or 23% of the changes' mean size. That met our own marks. It had no case like this one, with such a species on this sort of substrate, so these values' errors may be larger. A transition metal's own line in a compound is less sure: r²SCAN missed 6 measured shifts of Ti, Cr, Fe and Co between gases by 0.45 eV on average, or 18% (HSE06 by 0.30 eV). The scale of Zr and Ti is set in a metallic crystal, and carries over to other materials less well. On such scales r²SCAN's binding energies of gases were off from measurements by -0.1 to +0.1 eV for Sn, -1.2 to -0.3 eV for Ti, -1.1 to -0.3 eV for Cr, +0.3 to +0.4 eV for Fe and +0.2 to +0.9 eV for Co (at most 0.3%), and no other element was tested. A distance between such a line and another element's has that error too, and shifts between like compounds should be surer. On the molecules by which we chose the PAW files, r²SCAN's shifts differed on average from those of all-electron PySCF, whose whole core relaxes, by 0.05 eV for Zr (2%; 4 molecules; 0.05 eV in the final-state part alone), 0.04 eV for N (1%; 8 molecules; 0.02 eV in the final-state part alone), 0.05 eV for C (1%; 10 molecules; 0.03 eV in the final-state part alone), 0.09 eV for Ti (3%; 3 molecules; 0.10 eV in the final-state part alone) and 0.18 eV for Si (7%; 6 molecules; 0.11 eV in the final-state part alone). In tests on Al, Cu or Ru, a line moved by 0.02 eV on average and 0.07 at most with the holes twice as far apart, at the same coverage (6 holes, in PBEsol); by 0.01 eV on average and 0.02 at most with a finer k-mesh (6 holes, in PBEsol); by 0.04 eV on average and 0.14 at most with a cutoff of 600 eV and exact projectors (6 holes, in r²SCAN). At the top of a tall species the holes' distance moved one by 0.11 eV. No thicker slab of a metal was tested. No shift of a surface species from a free molecule was checked against measurements, and such a one also has the error of the face's vacuum level. The lines are for this coverage, and include the field of the species in the other cells. In three PBEsol tests outside metals, a quarter of the coverage moved a line by 0.14 to 0.37 eV, or 14 to 27% of the species' change to the vacuum level. A line also depends on its structure: bonds 0.02 Å shorter moved one molecule's Hf 4f by 0.22 eV.", "substrate": {"about": "Its own lines are of a hole in a supercell of 108 atoms of the bulk crystal, at the slab's calculated lattice. The scales' crystals have lattices of their own, so even a pure metal's line can differ a little from the one that sets its scale.", "binding_energy_eV": {"Ti 2p3/2": {"r²SCAN": 453.35, "RPBE": 453.39, "PBEsol": 453.36}, "Si 2p3/2": {"r²SCAN": 98.97, "RPBE": 99.08, "PBEsol": 99.16}}, "clean_face's_work_function_eV": {"r²SCAN": 3.76, "RPBE": 3.66, "PBEsol": 3.84}, "work_function_with_the_species_in_r²SCAN_eV": 3.32}, "lines": [{"line": "Zr 3d5/2", "atom": "Zr1", "which_is": "Zr in C9H17N2Zr, bonded to 2 N and 5 C, and to 2 Si and Ti of the surface", "atoms_like_it_with_itself": 1, "bond_lengths_ang": {"N": [2.15, 2.34], "C": [2.51, 2.52, 2.6, 2.62, 2.67], "surface Si": [2.82, 2.87], "surface Ti": [3.52]}, "height_over_the_clean_face's_outermost_heavy_atom_ang": 2.5, "binding_energy_eV": {"r²SCAN": 180.09, "RPBE": 179.98, "PBEsol": 179.93}, "shifts": [{"from": "free ZrCp(NMe2)3's Zr bonded to 3 N and 5 C", "eV": {"r²SCAN": -1.6, "RPBE": -1.61, "PBEsol": -1.42}, "initial-state_part_in_r²SCAN_eV": 1.07, "final-state_part_in_r²SCAN_eV": -2.67}], "in_r²SCAN": {"bader_charge_without_and_with_the_hole_e": [2.01, 1.64], "species'_gain_of_bader_electrons_with_the_hole": 1.12, "correction_for_the_hole's_images_already_included_eV": 0.0}}, {"line": "N 1s", "atom": "N2", "which_is": "N in C2H6N, bonded to 2 C, and to Ti of the surface", "atoms_like_it_with_itself": 1, "bond_lengths_ang": {"C": [1.46, 1.46], "surface Ti": [2.01]}, "height_over_the_clean_face's_outermost_heavy_atom_ang": 2.2, "binding_energy_eV": {"r²SCAN": 397.83, "RPBE": 397.82, "PBEsol": 398.02}, "shifts": [{"from": "free ZrCp(NMe2)3's N bonded to 2 C and Zr (the mean of 3 such atoms, at 402.79 eV in r²SCAN, which lie from 402.59 to 402.92)", "eV": {"r²SCAN": -1.2, "RPBE": -1.26, "PBEsol": -1.12}, "initial-state_part_in_r²SCAN_eV": 1.19, "final-state_part_in_r²SCAN_eV": -2.39}], "in_r²SCAN": {"bader_charge_without_and_with_the_hole_e": [-1.26, -1.21], "species'_gain_of_bader_electrons_with_the_hole": 0.63, "correction_for_the_hole's_images_already_included_eV": -0.01}}, {"line": "C 1s", "atom": "C3", "which_is": "C in C2H6N, bonded to 3 H and N", "atoms_like_it_with_itself": 2, "bond_lengths_ang": {"H": [1.09, 1.1, 1.1], "N": [1.46]}, "height_over_the_clean_face's_outermost_heavy_atom_ang": 2.9, "binding_energy_eV": {"r²SCAN": 285.4, "RPBE": 285.35, "PBEsol": 285.35}, "shifts": [{"from": "free ZrCp(NMe2)3's C bonded to 3 H and N", "eV": {"r²SCAN": -1.65, "RPBE": -1.72, "PBEsol": -1.6}, "initial-state_part_in_r²SCAN_eV": 0.41, "final-state_part_in_r²SCAN_eV": -2.06}], "in_r²SCAN": {"bader_charge_without_and_with_the_hole_e": [0.32, -0.79], "species'_gain_of_bader_electrons_with_the_hole": 0.54, "range_of_the_like_atoms'_initial-state_shifts_from_this_one_eV": [0.0, 0.2], "correction_for_the_hole's_images_already_included_eV": -0.02}}, {"line": "N 1s", "atom": "N4", "which_is": "N in C9H17N2Zr, bonded to 2 C and Zr, and to Ti of the surface", "atoms_like_it_with_itself": 1, "bond_lengths_ang": {"C": [1.48, 1.48], "Zr": [2.34], "surface Ti": [2.16]}, "height_over_the_clean_face's_outermost_heavy_atom_ang": 2.3, "binding_energy_eV": {"r²SCAN": 398.38, "RPBE": 398.37, "PBEsol": 398.54}, "shifts": [{"from": "free ZrCp(NMe2)3's N bonded to 2 C and Zr (the mean of 3 such atoms, at 402.79 eV in r²SCAN, which lie from 402.59 to 402.92)", "eV": {"r²SCAN": -0.65, "RPBE": -0.71, "PBEsol": -0.61}, "initial-state_part_in_r²SCAN_eV": 1.31, "final-state_part_in_r²SCAN_eV": -1.96}], "in_r²SCAN": {"bader_charge_without_and_with_the_hole_e": [-1.3, -1.22], "species'_gain_of_bader_electrons_with_the_hole": 0.59, "correction_for_the_hole's_images_already_included_eV": -0.01}}, {"line": "N 1s", "atom": "N5", "which_is": "N in C9H17N2Zr, bonded to 2 C and Zr", "atoms_like_it_with_itself": 1, "bond_lengths_ang": {"C": [1.45, 1.46], "Zr": [2.15]}, "height_over_the_clean_face's_outermost_heavy_atom_ang": 3.5, "binding_energy_eV": {"r²SCAN": 397.83, "RPBE": 397.83, "PBEsol": 398.03}, "shifts": [{"from": "free ZrCp(NMe2)3's N bonded to 2 C and Zr (the mean of 3 such atoms, at 402.79 eV in r²SCAN, which lie from 402.59 to 402.92)", "eV": {"r²SCAN": -1.2, "RPBE": -1.25, "PBEsol": -1.12}, "initial-state_part_in_r²SCAN_eV": 0.76, "final-state_part_in_r²SCAN_eV": -1.96}], "in_r²SCAN": {"bader_charge_without_and_with_the_hole_e": [-1.21, -1.18], "species'_gain_of_bader_electrons_with_the_hole": 0.68, "correction_for_the_hole's_images_already_included_eV": -0.03}}, {"line": "C 1s", "atom": "C6", "which_is": "C in C9H17N2Zr, bonded to H, 2 C and Zr", "atoms_like_it_with_itself": 5, "bond_lengths_ang": {"H": [1.08], "C": [1.41, 1.42], "Zr": [2.51]}, "height_over_the_clean_face's_outermost_heavy_atom_ang": 4.5, "doubt": "The hole draws much of an electron from the slab, although it lies over 4 Å above the surface. That state may be weak in a spectrum, whose main line would then lie higher.", "binding_energy_eV": {"r²SCAN": 284.89, "RPBE": 284.84, "PBEsol": 284.94}, "shifts": [{"from": "free ZrCp(NMe2)3's C bonded to H, 2 C and Zr", "eV": {"r²SCAN": -1.18, "RPBE": -1.23, "PBEsol": -1.11}, "initial-state_part_in_r²SCAN_eV": 0.55, "final-state_part_in_r²SCAN_eV": -1.73}], "in_r²SCAN": {"bader_charge_without_and_with_the_hole_e": [-0.2, -1.3], "species'_gain_of_bader_electrons_with_the_hole": 0.73, "range_of_the_like_atoms'_initial-state_shifts_from_this_one_eV": [-0.06, 0.04], "correction_for_the_hole's_images_already_included_eV": -0.04}}, {"line": "C 1s", "atom": "C7", "which_is": "C in C9H17N2Zr, bonded to 3 H and N", "atoms_like_it_with_itself": 4, "bond_lengths_ang": {"H": [1.09, 1.1, 1.1], "N": [1.48]}, "height_over_the_clean_face's_outermost_heavy_atom_ang": 2.9, "binding_energy_eV": {"r²SCAN": 285.54, "RPBE": 285.48, "PBEsol": 285.46}, "shifts": [{"from": "free ZrCp(NMe2)3's C bonded to 3 H and N", "eV": {"r²SCAN": -1.51, "RPBE": -1.59, "PBEsol": -1.5}, "initial-state_part_in_r²SCAN_eV": 0.5, "final-state_part_in_r²SCAN_eV": -2.01}], "in_r²SCAN": {"bader_charge_without_and_with_the_hole_e": [0.29, -0.82], "species'_gain_of_bader_electrons_with_the_hole": 0.51, "range_of_the_like_atoms'_initial-state_shifts_from_this_one_eV": [-0.04, 0.24], "correction_for_the_hole's_images_already_included_eV": -0.02}}, {"line": "Ti 2p3/2", "atom": "Ti8", "which_is": "surface Ti bonded to 8 Si, and to N and Zr of the species", "atoms_like_it_with_itself": 1, "bond_lengths_ang": {"Si": "2.69 to 2.96", "species N": [2.01], "species Zr": [3.52]}, "height_over_the_clean_face's_outermost_heavy_atom_ang": 0.2, "binding_energy_eV": {"r²SCAN": 454.29, "RPBE": 454.25, "PBEsol": 454.21}, "shifts": [{"from": "the substrate's own line", "eV": {"r²SCAN": 0.93, "RPBE": 0.85, "PBEsol": 0.85}, "initial-state_part_in_r²SCAN_eV": 1.22, "final-state_part_in_r²SCAN_eV": -0.29}], "in_r²SCAN": {"bader_charge_without_and_with_the_hole_e": [1.44, 1.02], "correction_for_the_hole's_images_already_included_eV": 0.0}}, {"line": "Si 2p3/2", "atom": "Si9", "which_is": "surface Si bonded to Si and 4 Ti, and to Zr of the species", "atoms_like_it_with_itself": 2, "bond_lengths_ang": {"Si": [2.53], "Ti": [2.6, 2.74, 2.75, 2.89], "species Zr": [2.87]}, "height_over_the_clean_face's_outermost_heavy_atom_ang": 0.0, "binding_energy_eV": {"r²SCAN": 98.98, "RPBE": 99.1, "PBEsol": 99.22}, "shifts": [{"from": "the substrate's own line", "eV": {"r²SCAN": 0.01, "RPBE": 0.02, "PBEsol": 0.06}, "initial-state_part_in_r²SCAN_eV": 0.12, "final-state_part_in_r²SCAN_eV": -0.11}], "in_r²SCAN": {"bader_charge_without_and_with_the_hole_e": [-0.73, -1.16], "range_of_the_like_atoms'_initial-state_shifts_from_this_one_eV": [0.0, 0.07], "correction_for_the_hole's_images_already_included_eV": 0.0}}, {"line": "Ti 2p3/2", "atom": "Ti10", "which_is": "surface Ti bonded to 8 Si, and to N of the species", "atoms_like_it_with_itself": 1, "bond_lengths_ang": {"Si": "2.64 to 2.87", "species N": [2.16]}, "height_over_the_clean_face's_outermost_heavy_atom_ang": 0.1, "binding_energy_eV": {"r²SCAN": 454.13, "RPBE": 454.09, "PBEsol": 454.06}, "shifts": [{"from": "the substrate's own line", "eV": {"r²SCAN": 0.78, "RPBE": 0.7, "PBEsol": 0.7}, "initial-state_part_in_r²SCAN_eV": 1.1, "final-state_part_in_r²SCAN_eV": -0.32}], "in_r²SCAN": {"bader_charge_without_and_with_the_hole_e": [1.4, 0.99], "correction_for_the_hole's_images_already_included_eV": 0.0}}], "agreement_of_the_functionals": {"shifts_whose_sign_they_agree_on": 9, "shifts_whose_sign_they_disagree_on": 0, "other_shifts_within_0.1_eV_of_zero_in_one_or_more": 1, "their_mean_span": "0.11 eV, or 10% of the shifts' mean size"}, "clean_face's_top_atoms'_binding_energies_in_r²SCAN_eV": ["Si bonded to 2 Si and 4 Ti, 0.1 Å deep: 99.04", "Ti bonded to 8 Si, 0.1 Å deep: 453.74", "Ti bonded to 10 Si, 2.2 Å deep: 453.35", "Ti bonded to 10 Si, 2.1 Å deep: 453.68", "Si bonded to 2 Si and 5 Ti, 2.2 Å deep: 99.11"], "structure": {"about": "In Å, with z along the outward normal. The atoms with lines are numbered, and the rest of the species and the slab's nearest atoms follow.", "cell_ang": [[12.547, 0.0, 0.0], [-1.763, 12.492, 0.0], [0.0, 0.0, 23.0]], "atoms": ["Zr1 0.00 0.00 0.00", "N2 -0.40 -3.04 -0.39", "C3 0.75 -3.52 0.35", "N4 0.78 2.19 -0.27", "N5 1.82 -0.68 0.91", "C6 -1.28 -0.95 1.94", "C7 0.08 3.33 0.34", "Ti8 -0.42 -2.59 -2.35", "Si9 1.31 -0.47 -2.51", "Ti10 0.52 2.15 -2.41", "C -2.23 -0.74 0.91", "C -2.42 0.65 0.77", "C -1.60 1.29 1.71", "C -0.89 0.31 2.43", "H -2.74 -1.50 0.33", "H -3.10 1.15 0.08", "H -1.56 2.35 1.89", "H -0.18 0.51 3.22", "H -0.93 -1.91 2.29", "C -1.56 -3.70 0.18", "H 0.64 -3.34 1.43", "H 0.86 -4.61 0.21", "H 1.67 -3.04 0.02", "H -1.67 -3.49 1.25", "H -1.46 -4.80 0.08", "H -2.49 -3.41 -0.32", "C 3.15 -0.81 0.35", "C 1.98 -1.11 2.30", "H 3.90 -0.29 0.96", "H 3.47 -1.86 0.27", "H 3.19 -0.34 -0.65", "H 2.48 -2.08 2.35", "H 2.60 -0.40 2.87", "H 1.03 -1.21 2.82", "C 2.16 2.30 0.26", "H 0.54 4.27 0.01", "H 0.16 3.30 1.43", "H -0.97 3.35 0.06", "H 2.83 1.57 -0.18", "H 2.56 3.31 0.04", "H 2.17 2.17 1.35", "Ti 4.15 -1.01 -2.63", "Si 0.95 0.82 -4.65", "Si 3.27 1.40 -2.72", "Ti 1.81 -1.77 -4.71", "Si 0.02 3.41 -4.72", "Si 0.04 -3.84 -4.69", "Si -0.35 4.68 -2.67", "Si -0.90 -1.24 -4.64", "Si 0.40 -5.15 -2.63", "Si -1.34 0.13 -2.47", "Si 2.38 -3.14 -2.68", "Si -2.21 -4.92 -2.72", "Si 2.23 4.44 -2.67", "Si -2.29 2.64 -2.64", "Si -3.25 -1.83 -2.63", "Ti -4.13 0.59 -2.66", "Ti 2.73 2.91 -4.69", "Ti -2.67 -3.34 -4.67", "Si 3.61 0.27 -4.79", "Ti -1.76 1.33 -4.73", "Ti -4.87 -4.19 -2.65", "Ti 4.91 3.74 -2.64"]}, "run_times": ["the ground state of a slab in VASP, in PBEsol and then RPBE and then r²SCAN (134 atoms): 3,544 s on 16 vCPUs (Intel Xeon).", "a core hole of a slab in VASP, in PBEsol and then RPBE and then r²SCAN, 10 runs (134 atoms): 2,577 to 6,324 s each on 16 vCPUs (AMD EPYC, Intel Xeon)."]}